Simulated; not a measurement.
{"formula": "Hf4CNS2", "space_group": "P-3m1", "property": "relaxed structure and formation energy", "method": {"name": "r²SCAN", "program": "dft", "known_error": "On compounds other than oxides and halides in our tests, it missed measured formation enthalpies by 0.06 eV per atom and volumes by 1.6% on average. Its competing phases and elements may have used any of our builds. Put on one zero, their energies agreed within 0.13 meV per atom in nine of ten, but about one magnetic run in fifty ended in another state."}, "notes": ["A learned potential took the relaxation's first steps, and DFT finished it. No distortion of lower symmetry was looked for, except any that an order of spins or orbitals brings, so the crystal may be unstable against one.", "The values with spin–orbit coupling rest on a further run, with no atom moved. All the others leave it out.", "The hull is built from a list of measured and predicted phases of these elements, in the same method. Most of those were relaxed by a learned potential and then loosely by DFT, which in a few left the potential's cell as it was.", "In our tests the cohesive energies of 22 transition metals missed by 0.4 eV per atom on average, and a compound carries its elements' errors in proportion.", "The states at the Fermi level are averaged over about 0.1 eV.", "A label such as Hf1 counts that element's sites, in the structure's order.", "Our list of phases has no other structure of this formula, so none was compared."], "values": {"formation_energy_eV_per_atom": -1.567, "energy_above_hull_meV_per_atom": 79, "cohesive_energy_eV_per_atom": 7.04, "band_gap_eV": 0.0, "states_at_fermi_level_per_eV_per_atom": 0.33, "unenhanced_sommerfeld_coefficient_mJ_per_K2_per_mol_of_atoms": 0.77, "density_g_per_cm3": 11.42, "volume_Å3_per_atom": 14.61, "magnetic_order": "none", "formation_energy_with_spin_orbit_eV_per_atom": -1.563, "band_gap_with_spin_orbit_eV": 0.0, "states_at_fermi_level_with_spin_orbit_per_eV_per_atom": 0.32, "dimensions_of_bonding": 3, "is_polar": false, "nearest_neighbours_Å": {"Hf–N": 2.26, "Hf–C": 2.28, "Hf–S": 2.63}, "neighbours": {"Hf1": "3 C at 2.28 Å, 3 S at 2.67 Å and 10 Hf (3 at 3.08, 6 at 3.37 and 1 at 3.61 Å) [HfC₃S₃ octahedron, angles 78 to 95°]", "Hf2": "3 N at 2.26 Å, 3 S at 2.63 Å and 10 Hf (3 at 3.02, 6 at 3.37 and 1 at 3.61 Å) [HfN₃S₃ octahedron, angles 80 to 96°]", "C": "6 Hf at 2.28 Å", "N": "6 Hf at 2.26 Å", "S": "6 Hf (3 at 2.63 and 3 at 2.67 Å)"}, "lowest_mixture_of_other_formulas": [{"formula": "Hf2CS", "space_group": "P6_3/mmc", "share_of_atoms": 0.5, "formation_energy_eV_per_atom": -1.489, "structure_is_from": "the Materials Project"}, {"formula": "HfN", "space_group": "P6_3/mmc", "share_of_atoms": 0.25, "formation_energy_eV_per_atom": -1.918, "structure_is_from": "OQMD"}, {"formula": "HfS", "space_group": "P-6m2", "share_of_atoms": 0.25, "formation_energy_eV_per_atom": -1.689, "structure_is_from": "the Materials Project"}], "energy_above_that_mixture_meV_per_atom": 79}, "structure": {"cell": {"a": 3.366, "c": 11.908}, "sites": [["Hf", "2d", "1/3", "2/3", 0.1004], ["Hf", "2d", "1/3", "2/3", 0.4032], ["C", "1a", 0, 0, 0], ["N", "1b", 0, 0, 0.5], ["S", "2d", "1/3", "2/3", 0.7457]], "relaxed_in": "r²SCAN", "before_relaxation": {"source": "a calculated one from the Open Quantum Materials Database", "space_group": "P-3m1", "cell": {"a": 3.362, "c": 11.958}, "sites": [["Hf", "2d", "1/3", "2/3", 0.1005], ["Hf", "2d", "1/3", "2/3", 0.4024], ["C", "1a", 0, 0, 0], ["N", "1b", 0, 0, 0.5], ["S", "2d", "1/3", "2/3", 0.7463]]}}, "notes_on_the_results": {"notes": ["Through its 3 C and 3 S, Hf1 shares a face with 1 Hf, edges with 9 Hf, and corners with 9 Hf (Hf–C/S–Hf 137 to 180°). Through its 3 N and 3 S, Hf2 shares a face with 1 Hf, edges with 9 Hf, and corners with 9 Hf (Hf–N/S–Hf 137 to 180°).", "The formation energy is relative to hcp Hf, graphite, N₂ molecules and orthorhombic S₈.", "The HfN in the mixture lies 39 meV per atom below a measured form, which is in space group Fm-3m (COD 1539063).", "No lower state came from starting with parallel spins."]}, "run_times": {"relaxation_and_ground_state": ["The learned potential PET-MAD, first guess at the structure, which DFT may not use (8 atoms): 9 s on 4 vCPUs (AMD EPYC).", "r²SCAN single point, 5 runs (8 atoms): from 7 s (324 k-points, light settings) to 19 s (972 k-points) on 4 vCPUs (AMD EPYC), summing to 62 s.", "r²SCAN relaxation, 2 runs (8 atoms): 10 s (450 k-points, 6 steps) and 12 s (972 k-points, 5 steps) on 16 vCPUs (AMD EPYC).", "r²SCAN single point with band energies (8 atoms, 576 k-points, bands at 232 k-points): 11 s on 16 vCPUs (AMD EPYC).", "r²SCAN single point with density of states (8 atoms, 225 k-points, 1,800-point k-mesh for the density of states): 18 s on 4 vCPUs (AMD EPYC).", "r²SCAN+SOC single point with density of states (8 atoms, 225 k-points, 1,800-point k-mesh for the density of states): 20 s on 16 vCPUs (AMD EPYC).", "Together these used 20 vCPU-minutes."]}}